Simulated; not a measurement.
{"material": "monolayer h-BN on VTe₂", "family": "monolayer boron nitride on conductors", "design": {"channel": "h-BN", "contact": "VTe2", "face": null}, "system": "monolayer h-BN on VTe₂", "channel": "h-BN", "contact": "VTe₂", "contact_structure": "1T", "contact_face": "(0001)", "method": "One unstrained sheet on a slab of the contact, relaxed in r²SCAN+rVV10 by our DFT code, with 0.1 eV of Gaussian smearing, from a structure that the learned potential PET-MAD had chosen and relaxed. The free sheet's HSE06 band edges, with spin–orbit shifts from r²SCAN in VASP, are placed by the electrostatic potential at the sheet's innermost atoms. The values are the cells' weighted mean.", "check_against_measurements": {"summary": "Against published spectra on nine clean conductors (graphite, and faces of Cu, Ni, Pt, Ir, Rh and Ru, such as those of Fernandez et al.), the hole barriers were all too low, by 0.49 eV on average. The change from one contact to another was 0.40 eV off (root mean square), against 0.93 for predicting no change, or 0.39 against 0.52 without Ni. Rh counts at the upper of its two bands, and Ru at an upper band that was read by eye from a figure of Brugger et al. (2008). With the value that they state, the change is 1.14 eV off, against 1.44. A tenth measured contact gave no result. The other properties, the metallic compounds and the layered conductors but graphite weren't compared. These figures are from single relaxations, with no second start close to the contact.", "properties": {"hole barrier": {"bar": "missed, with an error in a change of 1.14 eV if Ru counts at its source's own value, against a bar of 0.40 and 1.44 for predicting no change, though the least resolved change rests on the 0.40 eV that its upper band gives", "least_change_taken_as_resolved": "0.4 eV"}}}, "known_limit": "A grown sheet's large moiré, with its tightly and loosely bound regions, isn't represented. Free h-BN's calculated conduction edge lies at Γ and near the vacuum level, so it is probably a diffuse state outside the sheet, which a contact would move. It was shifted rigidly all the same. The barrier to the sheet's own band at K is about 0.5 eV higher. The relaxation finds one minimum, from a learned potential's choice, though the sheet may have both a close one and a distant one.", "limits": "This is an ideal, clean and static contact to an undoped sheet, unlike a metal that is evaporated straight onto one. The free sheet's edges are moved rigidly, which leaves out the contact's screening of the gap and the mixing of their states. Barriers read from transistors can be far lower. Only pure Fe, Co and Ni have spin, and no charge density wave is looked for. The sheet can shift one thin slab's work function by up to about 0.3 eV.", "definitions": "The electron barrier is the sheet's conduction edge less the Fermi level, and the hole barrier the Fermi level less its valence edge. The spacing is between the two facing planes of atoms. The work of separation parts the two without letting either relax.", "free_sheet": {"structure": "honeycomb", "lattice_A": [2.499, 2.499], "ionisation_energy_eV": 6.576, "electron_affinity_eV": 0.955}, "values": {"electron_barrier_eV": 3.651, "hole_barrier_eV": 1.969, "work_function_of_slab_underside_eV": 4.848, "vacuum_level_change_on_adding_sheet_eV": -0.191, "rigid_work_of_separation_J_per_m2": 0.265, "spacing_between_outer_planes_A": 3.67}, "cells": [{"contact_thickness": "2 layers", "contact_strains": [0.0038, 0.0038], "area_A2": 146.07, "weight": 1, "values": {"electron_barrier_eV": 3.651, "hole_barrier_eV": 1.969, "work_function_of_slab_underside_eV": 4.848, "vacuum_level_change_on_adding_sheet_eV": -0.191, "rigid_work_of_separation_J_per_m2": 0.265, "spacing_between_outer_planes_A": 3.67}, "largest_force_eV_per_A": 0.006, "structure_from_learned_potential": {"cell_A": [[0.0, 12.987, 0.0], [-11.247, -6.494, 0.0], [0.0, 0.0, 27.889]], "symbols": ["B", "N", "B", "N", "B", "N", "B", "N", "B", "N", "B", "N", "B", "N", "B", "N", "B", "N", "B", "N", "B", "N", "B", "N", "B", "N", "B", "N", "B", "N", "B", "N", "B", "N", "B", "N", "B", "N", "B", "N", "B", "N", "B", "N", "B", "N", "B", "N", "B", "N", "B", "N", "B", "N", "Te", "Te", "Te", "Te", "Te", "Te", "Te", "Te", "Te", "Te", "Te", "Te", "Te", "V", "V", "V", "V", "V", "V", "V", "V", "V", "V", "V", "V", "V", "Te", "Te", "Te", "Te", "Te", "Te", "Te", "Te", "Te", "Te", "Te", "Te", "Te", "Te", "Te", "Te", "Te", "Te", "Te", "Te", "Te", "Te", "Te", "Te", "Te", "Te", "V", "V", "V", "V", "V", "V", "V", "V", "V", "V", "V", "V", "V", "Te", "Te", "Te", "Te", "Te", "Te", "Te", "Te", "Te", "Te", "Te", "Te", "Te"], "positions_A": [[-14.276, 1.195, 20.866], [-14.277, 2.638, 20.854], [-11.777, 1.196, 20.867], [-11.777, 2.639, 20.857], [-13.027, 3.36, 20.858], [-13.026, 4.803, 20.868], [-14.275, 5.524, 20.866], [-14.276, 6.968, 20.882], [-10.526, 3.36, 20.856], [-10.528, 4.804, 20.856], [-11.777, 5.526, 20.868], [-11.777, 6.969, 20.883], [-13.027, 7.689, 20.876], [-13.027, 9.132, 20.862], [-14.276, 9.854, 20.853], [-14.275, 11.297, 20.856], [-8.027, 3.36, 20.877], [-8.029, 4.803, 20.881], [-9.278, 5.525, 20.859], [-9.277, 6.968, 20.847], [-10.527, 7.69, 20.858], [-10.527, 9.133, 20.851], [-11.777, 9.854, 20.854], [-11.777, 11.298, 20.858], [-13.026, 12.019, 20.867], [-13.027, 13.462, 20.889], [-6.779, 5.524, 20.866], [-6.778, 6.968, 20.854], [-8.027, 7.689, 20.86], [-8.027, 9.132, 20.883], [-9.277, 9.854, 20.866], [-9.278, 11.297, 20.865], [-10.527, 12.019, 20.858], [-10.527, 13.463, 20.856], [-4.278, 5.525, 20.857], [-4.279, 6.968, 20.856], [-5.528, 7.69, 20.855], [-5.528, 9.134, 20.864], [-6.778, 9.854, 20.878], [-6.779, 11.298, 20.883], [-8.028, 12.018, 20.865], [-8.028, 13.461, 20.852], [-9.277, 14.183, 20.854], [-9.276, 15.626, 20.864], [-4.278, 9.854, 20.854], [-4.278, 11.297, 20.853], [-5.528, 12.018, 20.86], [-5.528, 13.462, 20.849], [-6.778, 14.183, 20.859], [-6.777, 15.626, 20.883], [-4.278, 14.183, 20.859], [-4.279, 15.627, 20.851], [-5.528, 16.348, 20.865], [-5.528, 17.791, 20.864], [0.001, 0.001, 17.282], [-0.866, 3.499, 17.277], [-3.463, 1.004, 17.28], [-6.055, -1.496, 17.279], [-8.656, -3.994, 17.281], [-1.731, 6.996, 17.282], [-4.326, 4.497, 17.281], [-6.924, 1.999, 17.28], [-9.517, -0.495, 17.281], [-2.599, 10.493, 17.28], [-5.191, 7.995, 17.278], [-7.787, 5.5, 17.282], [-10.384, 2.999, 17.277], [-1.441, 1.496, 15.591], [-2.306, 4.994, 15.59], [-4.903, 2.497, 15.59], [-7.498, -0.002, 15.589], [-10.093, -2.498, 15.59], [-3.172, 8.491, 15.59], [-5.767, 5.992, 15.591], [-8.363, 3.496, 15.592], [-10.958, 0.997, 15.59], [-4.037, -1.0, 15.589], [-6.633, -3.498, 15.592], [-9.228, 6.992, 15.589], [-0.577, 10.988, 15.59], [-2.017, -0.5, 13.89], [-2.882, 2.997, 13.891], [-5.478, 0.5, 13.89], [-8.073, -1.998, 13.891], [-10.669, -4.495, 13.891], [-3.747, 6.494, 13.891], [-6.342, 3.997, 13.892], [-8.938, 1.499, 13.891], [-0.286, 5.495, 13.891], [-4.613, 9.99, 13.891], [-7.207, 7.493, 13.892], [-9.803, 4.995, 13.891], [-1.152, 8.992, 13.891], [0.0, 0.0, 10.393], [-0.865, 3.497, 10.393], [-3.461, 0.999, 10.393], [-6.056, -1.498, 10.393], [-8.652, -3.996, 10.393], [-1.73, 6.993, 10.393], [-4.326, 4.496, 10.393], [-6.922, 1.998, 10.393], [-9.517, -0.5, 10.393], [-2.596, 10.49, 10.393], [-5.191, 7.992, 10.393], [-7.787, 5.495, 10.393], [-10.382, 2.997, 10.393], [-1.442, 1.498, 8.701], [-2.307, 4.995, 8.701], [-4.903, 2.498, 8.701], [-7.498, 0.0, 8.701], [-10.094, -2.498, 8.701], [-3.172, 8.492, 8.701], [-5.768, 5.994, 8.701], [-8.364, 3.497, 8.701], [-10.959, 0.999, 8.701], [-4.037, -0.999, 8.701], [-6.633, -3.497, 8.701], [-9.229, 6.993, 8.701], [-0.577, 10.989, 8.701], [-2.019, -0.5, 7.0], [-2.884, 2.997, 7.0], [-5.48, 0.5, 7.0], [-8.075, -1.998, 7.0], [-10.671, -4.496, 7.0], [-3.749, 6.494, 7.0], [-6.345, 3.996, 7.0], [-8.94, 1.498, 7.0], [-0.288, 5.495, 7.0], [-4.614, 9.99, 7.0], [-7.21, 7.493, 7.0], [-9.805, 4.995, 7.0], [-1.154, 8.991, 7.0]]}, "structure_after_dft": {"cell_A": [[0.0, 12.987, 0.0], [-11.247, -6.494, 0.0], [0.0, 0.0, 27.889]], "symbols": ["B", "N", "B", "N", "B", "N", "B", "N", "B", "N", "B", "N", "B", "N", "B", "N", "B", "N", "B", "N", "B", "N", "B", "N", "B", "N", "B", "N", "B", "N", "B", "N", "B", "N", "B", "N", "B", "N", "B", "N", "B", "N", "B", "N", "B", "N", "B", "N", "B", "N", "B", "N", "B", "N", "Te", "Te", "Te", "Te", "Te", "Te", "Te", "Te", "Te", "Te", "Te", "Te", "Te", "V", "V", "V", "V", "V", "V", "V", "V", "V", "V", "V", "V", "V", "Te", "Te", "Te", "Te", "Te", "Te", "Te", "Te", "Te", "Te", "Te", "Te", "Te", "Te", "Te", "Te", "Te", "Te", "Te", "Te", "Te", "Te", "Te", "Te", "Te", "Te", "V", "V", "V", "V", "V", "V", "V", "V", "V", "V", "V", "V", "V", "Te", "Te", "Te", "Te", "Te", "Te", "Te", "Te", "Te", "Te", "Te", "Te", "Te"], "positions_A": [[-14.273, 1.197, 20.888], [-14.274, 2.64, 20.875], [-11.775, 1.197, 20.887], [-11.775, 2.64, 20.876], [-13.024, 3.362, 20.875], [-13.024, 4.805, 20.884], [-14.274, 5.526, 20.884], [-14.274, 6.969, 20.9], [-10.524, 3.362, 20.873], [-10.525, 4.805, 20.873], [-11.774, 5.527, 20.883], [-11.775, 6.97, 20.899], [-13.024, 7.691, 20.894], [-13.024, 9.134, 20.881], [-14.274, 9.855, 20.872], [-14.273, 11.299, 20.877], [-8.025, 3.362, 20.895], [-8.025, 4.804, 20.898], [-9.275, 5.526, 20.876], [-9.275, 6.969, 20.867], [-10.525, 7.691, 20.877], [-10.525, 9.134, 20.873], [-11.775, 9.856, 20.873], [-11.774, 11.299, 20.879], [-13.024, 12.021, 20.889], [-13.024, 13.463, 20.912], [-6.776, 5.526, 20.882], [-6.776, 6.97, 20.873], [-8.025, 7.691, 20.878], [-8.025, 9.134, 20.901], [-9.274, 9.855, 20.884], [-9.275, 11.298, 20.882], [-10.524, 12.02, 20.876], [-10.525, 13.463, 20.875], [-4.276, 5.526, 20.876], [-4.276, 6.969, 20.878], [-5.526, 7.691, 20.874], [-5.526, 9.134, 20.883], [-6.776, 9.856, 20.895], [-6.776, 11.298, 20.898], [-8.025, 12.02, 20.882], [-8.025, 13.463, 20.871], [-9.275, 14.185, 20.873], [-9.274, 15.627, 20.884], [-4.276, 9.855, 20.873], [-4.276, 11.299, 20.872], [-5.526, 12.02, 20.877], [-5.526, 13.463, 20.87], [-6.776, 14.185, 20.877], [-6.775, 15.628, 20.9], [-4.276, 14.184, 20.877], [-4.276, 15.628, 20.87], [-5.526, 16.349, 20.882], [-5.526, 17.792, 20.881], [0.004, 0.001, 17.211], [-0.862, 3.499, 17.212], [-3.46, 1.004, 17.211], [-6.051, -1.496, 17.211], [-8.652, -3.994, 17.211], [-1.728, 6.996, 17.21], [-4.323, 4.497, 17.212], [-6.921, 1.998, 17.211], [-9.515, -0.496, 17.212], [-2.595, 10.491, 17.212], [-5.189, 7.994, 17.212], [-7.784, 5.5, 17.211], [-10.381, 3.0, 17.211], [-1.439, 1.5, 15.499], [-2.304, 4.997, 15.498], [-4.903, 2.501, 15.497], [-7.496, -0.001, 15.498], [-10.092, -2.494, 15.498], [-3.171, 8.493, 15.498], [-5.764, 5.996, 15.498], [-8.361, 3.5, 15.499], [-10.956, 1.002, 15.498], [-4.033, -0.995, 15.498], [-6.632, -3.494, 15.499], [-9.226, 6.996, 15.496], [-0.576, 10.991, 15.498], [-2.016, -0.497, 13.812], [-2.882, 2.999, 13.814], [-5.478, 0.502, 13.813], [-8.073, -1.996, 13.812], [-10.669, -4.493, 13.813], [-3.747, 6.496, 13.813], [-6.343, 3.999, 13.812], [-8.938, 1.501, 13.814], [-0.286, 5.498, 13.813], [-4.613, 9.993, 13.814], [-7.207, 7.495, 13.813], [-9.804, 4.997, 13.813], [-1.152, 8.994, 13.813], [0.0, 0.0, 10.451], [-0.865, 3.497, 10.451], [-3.461, 0.999, 10.451], [-6.056, -1.498, 10.451], [-8.652, -3.996, 10.451], [-1.73, 6.993, 10.451], [-4.326, 4.496, 10.451], [-6.922, 1.998, 10.451], [-9.517, -0.5, 10.451], [-2.596, 10.49, 10.451], [-5.191, 7.992, 10.451], [-7.787, 5.495, 10.451], [-10.382, 2.997, 10.451], [-1.442, 1.498, 8.766], [-2.307, 4.995, 8.766], [-4.903, 2.498, 8.766], [-7.498, 0.0, 8.766], [-10.094, -2.498, 8.766], [-3.172, 8.492, 8.766], [-5.768, 5.994, 8.766], [-8.364, 3.497, 8.766], [-10.959, 0.999, 8.766], [-4.037, -0.999, 8.766], [-6.633, -3.497, 8.766], [-9.229, 6.993, 8.766], [-0.577, 10.989, 8.766], [-2.019, -0.5, 7.053], [-2.884, 2.997, 7.053], [-5.48, 0.5, 7.053], [-8.075, -1.998, 7.053], [-10.671, -4.496, 7.053], [-3.749, 6.494, 7.053], [-6.345, 3.996, 7.053], [-8.94, 1.498, 7.053], [-0.288, 5.495, 7.053], [-4.614, 9.99, 7.053], [-7.21, 7.493, 7.053], [-9.805, 4.995, 7.053], [-1.154, 8.991, 7.053]]}}], "run_times": ["starting structure from the learned potential PET-MAD (132 atoms): 44 s on 16 vCPUs (AMD EPYC).", "r²SCAN+rVV10 relaxation in our DFT code (132 atoms): 411 s on 60 vCPUs (AMD EPYC).", "r²SCAN+rVV10 single point in our DFT code (132 atoms): 285 s on 60 vCPUs (AMD EPYC).", "r²SCAN+rVV10 single points on the whole and its two parts in our DFT code (132 atoms): 245 s on 60 vCPUs (AMD EPYC)."]}